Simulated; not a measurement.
{"material": "amorphous Hf₆₃Ta₁₆La₁₄Sc₇ oxide", "family": "amorphous high-κ oxides", "design": {"base": "Hf", "second": "La", "second_percent": 14, "third": "Ta", "third_percent": 16, "fourth": "Sc", "fourth_percent": 7, "nitrogen": 0}, "nominal_atomic_percent": {"Hf": 21.18, "La": 4.71, "O": 66.39, "Sc": 2.35, "Ta": 5.38}, "method": "One cell of this glass, which learned potentials quenched from the melt and DFT then relaxed. One cell's values scatter about the glass's. Springs kept the hot anions from pairing. So fast a quench leaves more disorder than a real glass has, and the composition may really crystallise or unmix. VASP then calculated the cells in r²SCAN+rVV10 at one k-point, without spin. A cell counts as relaxed if no force is over 0.15 eV/Å. A learned potential proposes how the ions follow a strain or a field, and directions in which it slides are pinned. That can leave one cell's modulus a fifth too high. The moduli are Voigt's averages, an upper bound. Neighbours are counted within 1.32 times the cation's usual distance to its three nearest anions, and their means are over the cations. The mean bond length averages each kind of bond's median. The formation energy is from the elements' crystals and molecules, whose runs had their own cutoff and k-meshes, with no correction. The electrons' responses are plain r²SCAN's. The spectrum is of independent electrons on a finer mesh, with the empty bands raised by HSE06's shift. Tauc's line is fitted where α is 30,000 to 200,000 per cm, and no gap is given where it ends well below the cells' lowest transitions. The index is at 633 nm, from ε∞ in a finite field, with that spectrum's dispersion.", "check_against_measurements": {"summary": "Against measurements on dense films and bulk glasses of oxides and oxynitrides, this method's mean error, and its root-mean-square error in a change, were: density 1% low and 5% (45 cases); Young's modulus 18% low and 21% (29 cases); index 1% high and 3% (34 cases); dielectric constant κ 3% low and 37% (76 cases); Tauc gap 13% low and 23% (31 cases, and 1 with no value). Over amorphous materials of all sorts, they were 1% high and 2% for 50 bond lengths, and 1% high and 13% for 53 coordination numbers. No formation energy or thermal conductivity was compared.", "properties": {"density": {"bar": "met", "least_change_taken_as_resolved": "12%"}, "Young's modulus": {"bar": "missed, with an error in a change of 21% (23% among films), against a bar of 11% and 64% for predicting no change", "least_change_taken_as_resolved": "26%"}, "refractive index": {"bar": "missed, with an error in a change of 4.1% among films, against a bar of 3.5% and 19% for predicting no change", "least_change_taken_as_resolved": "7%"}, "dielectric constant κ": {"bar": "missed, with an error in a change of 37% (45% among films), against a bar of 15% and 90% for predicting no change", "least_change_taken_as_resolved": "57%"}, "Tauc gap": {"bar": "missed, with an error in a change of 23%, against a bar of 9% and 39% for predicting no change", "least_change_taken_as_resolved": "26%"}, "mean bond length": {"bar": "missed, with an error in a change of 2.7% among films, against a bar of 2% and 22% for predicting no change", "least_change_taken_as_resolved": "4%"}, "mean coordination number": {"bar": "missed, with an error in a change of 13% (15% among films), against a bar of 10% and 69% for predicting no change", "least_change_taken_as_resolved": "17%"}}}, "atoms_in_the_cell": {"Hf": 21, "La": 4, "O": 65, "Sc": 3, "Ta": 5}, "density_g_per_cm3": 8.404, "youngs_modulus_gpa": 132.3, "mean_coordination": 6.545, "mean_bond_length_angstrom": 2.167, "formation_energy_ev_per_atom": -3.606, "static_dielectric_constant": 19.604, "refractive_index": 2.101, "tauc_gap_ev": 5.038, "bulk_modulus_gpa": 108.287, "shear_modulus_gpa": 51.027, "electronic_dielectric_constant": 4.275, "hse06_gap_between_levels_at_gamma_ev": 4.873, "failures": [], "structure_from_the_learned_potential": {"cubic_cell_side_angstrom": 10.83, "positions_angstrom": {"Hf": [[10.098, 6.223, 6.978], [6.72, 10.445, 0.488], [7.165, 2.634, 5.08], [5.209, 3.122, 2.609], [3.343, 1.762, 6.151], [8.695, 3.582, 7.915], [7.5, 9.341, 5.899], [5.217, 0.275, 4.11], [3.651, 1.101, 0.911], [3.444, 10.382, 8.994], [6.539, 7.942, 2.76], [0.598, 8.603, 8.791], [3.444, 4.396, 10.41], [3.751, 6.418, 3.573], [5.449, 3.761, 7.978], [10.719, 1.057, 5.39], [7.105, 2.789, 10.706], [8.355, 0.371, 3.48], [10.458, 2.663, 2.414], [8.475, 7.656, 10.181], [2.059, 9.519, 3.399]], "La": [[0.638, 6.62, 1.455], [4.022, 7.868, 0.289], [0.74, 2.318, 9.009], [10.792, 10.448, 0.848]], "O": [[9.622, 1.691, 7.26], [7.015, 0.441, 5.144], [9.508, 7.713, 8.379], [5.043, 2.238, 5.031], [7.758, 10.343, 7.552], [7.05, 8.404, 0.819], [1.884, 5.45, 2.97], [0.683, 4.603, 6.514], [8.613, 4.836, 6.264], [8.65, 3.068, 1.479], [2.621, 6.053, 0.282], [2.22, 9.546, 7.455], [6.671, 7.067, 9.43], [2.598, 1.129, 9.938], [3.769, 7.121, 6.862], [9.932, 4.917, 8.566], [2.001, 4.147, 9.156], [2.236, 10.684, 1.767], [5.687, 9.88, 2.53], [4.698, 8.812, 8.331], [5.615, 7.08, 4.38], [7.237, 4.131, 9.183], [2.152, 9.053, 10.0], [3.299, 10.734, 4.89], [8.357, 0.164, 1.497], [3.631, 3.486, 7.128], [2.722, 7.913, 2.267], [5.933, 5.371, 6.852], [4.05, 1.407, 2.872], [0.78, 2.928, 4.19], [5.374, 9.511, 5.579], [2.951, 8.149, 4.729], [6.907, 2.692, 7.07], [7.031, 0.914, 9.723], [0.225, 8.734, 2.656], [10.391, 0.71, 3.072], [5.033, 3.125, 9.811], [6.736, 1.719, 3.21], [6.7, 7.685, 6.755], [10.556, 8.149, 10.653], [8.76, 6.054, 0.7], [9.047, 2.255, 9.612], [4.61, 10.287, 10.718], [8.851, 7.635, 5.773], [5.768, 1.542, 0.926], [6.483, 4.247, 1.291], [7.974, 6.54, 3.22], [1.409, 1.555, 6.624], [2.698, 5.391, 5.28], [9.054, 2.14, 4.521], [3.568, 3.158, 1.16], [4.403, 4.588, 3.48], [8.4, 9.74, 10.073], [0.057, 6.544, 4.88], [10.088, 4.719, 2.781], [7.133, 4.269, 3.914], [4.371, 5.568, 8.919], [4.172, 0.626, 7.458], [10.599, 10.608, 9.041], [1.095, 6.956, 7.749], [0.446, 2.072, 0.766], [0.798, 9.993, 4.908], [8.007, 9.155, 3.747], [5.063, 6.811, 1.945], [9.326, 10.374, 5.373]], "Sc": [[7.222, 6.098, 5.29], [10.118, 8.588, 4.494], [2.475, 5.384, 7.321]], "Ta": [[5.496, 6.99, 7.97], [1.002, 4.89, 4.586], [3.654, 8.953, 6.288], [8.726, 0.417, 8.791], [8.185, 4.937, 2.147]]}}, "structure_relaxed_by_dft": {"cubic_cell_side_angstrom": 10.804, "positions_angstrom": {"Hf": [[10.088, 6.184, 6.96], [6.68, 10.422, 0.478], [7.145, 2.627, 5.073], [5.198, 3.137, 2.602], [3.306, 1.744, 6.096], [8.667, 3.553, 7.894], [7.477, 9.337, 5.873], [5.213, 0.279, 4.083], [3.624, 1.127, 0.914], [3.374, 10.328, 9.01], [6.555, 7.924, 2.752], [0.573, 8.56, 8.772], [3.43, 4.384, 10.371], [3.755, 6.433, 3.598], [5.447, 3.773, 7.97], [10.68, 1.045, 5.373], [7.101, 2.779, 10.691], [8.337, 0.391, 3.44], [10.488, 2.661, 2.399], [8.42, 7.618, 10.166], [2.055, 9.492, 3.388]], "La": [[0.648, 6.609, 1.445], [4.059, 7.822, 0.279], [0.716, 2.34, 8.952], [10.78, 10.406, 0.828]], "O": [[9.586, 1.68, 7.245], [7.009, 0.462, 5.115], [9.477, 7.654, 8.363], [5.038, 2.222, 5.021], [7.706, 10.328, 7.522], [7.011, 8.378, 0.807], [1.915, 5.442, 2.967], [0.696, 4.565, 6.486], [8.584, 4.821, 6.262], [8.673, 3.061, 1.479], [2.609, 6.041, 0.267], [2.121, 9.471, 7.487], [6.617, 7.032, 9.424], [2.608, 1.161, 9.885], [3.756, 7.159, 6.844], [9.962, 4.839, 8.537], [1.992, 4.154, 9.112], [2.217, 10.674, 1.764], [5.718, 9.878, 2.515], [4.665, 8.803, 8.349], [5.632, 7.098, 4.38], [7.231, 4.125, 9.168], [2.109, 9.02, 10.027], [3.273, 10.723, 4.824], [8.336, 0.18, 1.458], [3.64, 3.402, 7.144], [2.749, 7.898, 2.278], [5.9, 5.367, 6.809], [4.039, 1.422, 2.867], [0.829, 2.893, 4.183], [5.364, 9.506, 5.542], [2.951, 8.165, 4.743], [6.879, 2.676, 7.061], [6.988, 0.919, 9.692], [0.23, 8.703, 2.642], [10.372, 0.716, 3.046], [5.033, 3.124, 9.805], [6.725, 1.734, 3.19], [6.691, 7.686, 6.743], [10.49, 8.127, 10.643], [8.737, 6.039, 0.715], [9.017, 2.237, 9.603], [4.571, 10.267, 10.715], [8.83, 7.615, 5.765], [5.746, 1.551, 0.923], [6.497, 4.237, 1.299], [7.993, 6.546, 3.227], [1.391, 1.544, 6.613], [2.705, 5.381, 5.276], [9.04, 2.144, 4.505], [3.565, 3.184, 1.174], [4.43, 4.605, 3.507], [8.333, 9.695, 10.026], [0.067, 6.532, 4.886], [10.102, 4.703, 2.818], [7.142, 4.267, 3.892], [4.35, 5.547, 8.883], [4.046, 0.408, 7.304], [10.558, 10.563, 9.031], [1.096, 6.902, 7.746], [0.496, 2.101, 0.739], [0.793, 9.975, 4.9], [8.009, 9.147, 3.726], [5.073, 6.784, 1.961], [9.295, 10.35, 5.355]], "Sc": [[7.217, 6.107, 5.291], [10.083, 8.558, 4.474], [2.479, 5.385, 7.303]], "Ta": [[5.464, 6.991, 7.928], [1.005, 4.87, 4.564], [3.627, 9.033, 6.297], [8.684, 0.405, 8.775], [8.183, 4.909, 2.178]]}}, "run_times": ["melt and quench on the learned potential PET-MAD-S 1.6 (with VASP's single points, to correct its pressure), 6 runs (98 to 104 atoms): 4,525 to 10,614 s each on 4 vCPUs (AMD EPYC, Intel Xeon).", "r²SCAN+rVV10 relaxation in VASP, 6 runs (98 to 104 atoms): 654 to 6,585 s each on 16 vCPUs (AMD EPYC, Intel Xeon).", "r²SCAN response to a field in VASP, 4 runs (98 to 99 atoms): 2,054 to 3,970 s each on 16 vCPUs (AMD EPYC, Intel Xeon).", "r²SCAN+rVV10 force constants in VASP, 4 runs (98 to 99 atoms): 854 to 1,722 s each on 16 vCPUs (AMD EPYC).", "r²SCAN+rVV10 elastic constants in VASP, 6 runs (98 to 104 atoms): 1,663 to 2,507 s each on 16 vCPUs (AMD EPYC, Intel Xeon).", "HSE06 levels in VASP, 4 runs (98 to 99 atoms): 253 to 327 s each on 16 vCPUs (AMD EPYC).", "r²SCAN optical spectrum in VASP, 4 runs (98 to 99 atoms): 1,098 to 1,216 s each on 16 vCPUs (AMD EPYC, Intel Xeon).", "r²SCAN response to a field in VASP (again, by damped steps, as the Born charges had missed their sum rule) (98 atoms): 3,024 s on 16 vCPUs (AMD EPYC)."]}